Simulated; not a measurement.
{"title": "A matched pair for the selective deposition of Mo: Mo(CO)₆, with no inhibitor, on TaN(100) and on SiO₂", "precursor": "Mo(CO)₆ [hexacarbonylmolybdenum]", "co-reactant": "H₂ [hydrogen]", "series": ["Selective deposition: Mo(CO)₆ [hexacarbonylmolybdenum], with no inhibitor, on two surfaces. The first is each member in turn, and the second is amorphous SiO₂ with 4.1 OH per nm²", "Selective deposition: each precursor, with no inhibitor, on two surfaces. The first is bare cubic TaN(100), distorted, and the second is amorphous SiO₂ with 4.1 OH per nm²"], "method": "Plane-wave PAW DFT, on periodic slabs. Learned potentials quenched any glass and proposed the poses and paths, and r²SCAN+rVV10 refined the lowest, so it gives the structures, bond lengths and charges. The other functionals' energies are single points on those structures, with hybrids only where the slab has a gap. A lower pose or path may exist, and only a few sorts of first reaction were searched.", "known_errors": "Such calculations failed our test of whether they predict a measured selectivity. A kinetic rule, which we fixed beforehand, turned their energies into a call of growth on one surface, on the other, or with no selectivity. It was right for 22 of 50 published cases (44%), where always saying “no selectivity” is right for 25. Of the 25 selective cases it got 6 and had 3 backwards, and it called 9 of the other 25 selective. Where all the functionals agreed it was right for 19 of 38. On 24 further cases it got 11, as does that same guess. This tests the slabs, the energies and that rule together, and says nothing of any one energy's accuracy. The simpler comparisons of rates that are given here weren't tested themselves, and neither they nor the methods' agreement should be read as a forecast of whether or where a film grows. Each surface is one small, ideal patch, which is taken to stay as it is. A rate is that of the most reactive site that was found, however scarce, so a face with few such sites can seem as reactive as one with many. Steps, grain boundaries, dirt, later reactions, the precursor's decomposition in the gas and the growth of nuclei are left out, so a ratio of first steps' rates isn't a film's selectivity. This method's transition states missed our check against measurements: r²SCAN+rVV10 put 18 of 19, mostly of small molecules on silicon and metals, lower against the gas than experiments do, and was off by 0.38 eV on average (76% of their mean size, or 3.7 decades in a rate at 250 °C), and rev-vdW-DF2 by 0.30 eV (59%). A second check judged r²SCAN+rVV10's mean errors by pass marks that we fixed beforehand. Its measurements are mostly of small molecules, and its desorptions mostly of weakly bound ones, near 200 K. The 55 free-energy barriers to desorption from metals were 22% off, mostly too high, which passes, but is no better than guessing one value for all (rev-vdW-DF2 was 30% off, mostly too low, and misses). Without Au and Ag r²SCAN+rVV10's error is 32%, which would miss. The 31 on bare oxides and graphite were 18% off, which passes (rev-vdW-DF2 was 29% off, and misses). The 20 prefactors of desorption were 1.5 decades off, mostly too high, which only just passes, but is no better than guessing one value for all. The 16 free-energy barriers to a first reaction on metals were 26% off, mostly too low, which misses (rev-vdW-DF2 was 26% off, mostly too low, and misses). The 14 free-energy barriers to a layer's decomposition on metals were 51% off, mostly too high, which misses, and is no better than guessing one value for all (rev-vdW-DF2 was 50% off, and misses). The worst was four times too high, in a perfect layer that left its fragments no free site, and 3 more layers gave no value. The 10 chances that a precursor reacts at a collision were 4.2 decades off, too high in 8, which misses, and is no better than guessing one value for all (rev-vdW-DF2 was 4.0 decades off, too high in 8, and misses). About half of those references are our estimates from the dose that saturates a face, whereas the calculation is for its best site. The 12 chances that H₂ or CH₄ reacts at a collision with a metal were 1.6 decades off, too high in 12, which passes (rev-vdW-DF2 was 1.0 decades off, too high in 10, and passes). The 43 full layers' densities were 27% off, which misses. On metals the outcome was right for 42 of 43 molecules that react on heating, and 18 of 27 that leave whole, which misses. Another 5 of its slowest cases hadn't ended. No rate was checked for a precursor of Mo, Ru or Hf, on a native oxide, or for any precursor on a layer. The TaN(100) slab isn't in its lowest form. The values here count from the slab as it was prepared, unless they say otherwise. We didn't test whether a state has taken a lower form. Our TaN(100) has only three planes, which may be too few. The SiO₂ slab isn't in its lowest form. The values here count from the slab as it was prepared, unless they say otherwise.", "definitions": "Energies are electronic ones, in eV, with no zero-point term. A binding energy, a top and a reaction energy count from the surface and the molecule apart, and are negative where they lie lower. A reaction's top is its highest saddle, or what stands in for one, and its products may lie higher still. Its barrier is that top above the whole molecule's bound state, as it's given. No barrier was searched between that state and the gas or a path's start, so the desorption barrier is taken as the binding's size. A reaction's values are those of the site where its path was followed, and its product may lie lower at another. A table of the fastest reaction's rates takes each method's own fastest at each temperature. A star marks what is bound to the surface, and ·H a molecule or ligand that has taken up a hydrogen.", "rates": {"about": "Rates are by transition-state theory, from each named method's energies on r²SCAN+rVV10's structures, with a value for each temperature. The spread is the range of the methods' logarithms. rev-vdW-DF2 and optB88-vdW are close kin, so their agreement shows little. Gases are ideal, with their translation, rigid rotation, symmetry number and spin. Calculated vibrations are r²SCAN+rVV10's harmonic ones, of the whole molecule and of the surface's light atoms that it engages. A small imaginary one counts as real, and any under 50 cm⁻¹ is raised to that. Estimated vibrations come from a rule of ours, which turns a gas's rigid motions into soft vibrations and is fitted to calculated ones, so their prefactors are only typical ones. On 919 calculated states, most of them outside that fit, it misses the free energy's thermal part by 12% on average (about 13-fold in a rate at 280 °C), and by far more with bulky ligands, so it's shifted to match a like calculated state where there is one. Every site is taken to cover 0.2 nm², to match the calculated one, to ignore its neighbours and to trap each molecule that strikes it while it's empty. Desorption follows from that by detailed balance. “At once” marks a constant over kT/h, about 10¹³ s⁻¹, where this theory fails and no spread is given. A reaction's rate is how fast an unreacted site is converted for good, if that were its only reaction. A product can fall back until its by-product leaves, or until a further step uses it up, which is assumed to take a second. Only the time that a site spends unreacted is counted, so a rate can exceed that step's. An H atom that splits off an arriving molecule on a metal is assumed not to return. The rate includes the wait for a molecule, so it can't exceed the collisions, and methods that all reach that limit may still differ on the barrier. Tunnelling, other conformers and a weakly bound molecule's free gliding are left out, so the spread isn't the whole error. These are single steps on an ideal face, and not rates of growth.", "celsius": [150, 250, 350], "pressures_Pa": {"precursor": 10, "co-reactant": 100}}, "surfaces": {"TaN(100)": {"is": "bare cubic TaN(100), distorted", "note": "Real cubic TaN has vacancies. This perfect, thin slab distorts, which lifts one top N in four and lowers the energy by about 0.17 eV for each top Ta. That pattern is this cell's, not a measured one, and an adsorbate can change it.", "work_function_eV": {"r²SCAN+rVV10": 3.34}}, "SiO₂": {"is": "amorphous SiO₂ with 4.1 OH per nm²", "note": "This is one patch of 1.5 nm² of one glass, whose sites differ from each other and from other patches'. It has strained small rings, and hollows about 5 Å deep.", "slab's_band_edges_from_the_vacuum_eV": {"r²SCAN+rVV10": {"highest_filled": -8.15, "lowest_empty": -1.93}, "HSE06-D3(BJ)": {"highest_filled": -9.09, "lowest_empty": -1.75}}}}, "precursor_on_the_clean_surfaces": {"SiO₂": {"cell": "1.45 nm², 101 atoms before the gas, 1×1 k-points and 540 eV", "whole_molecule": {"held_by": "2 hydrogen bonds between its O and the face's H", "shortest_distances_Å": {"its O to the face's H": 1.9}, "bader_charge_of_the_bound_molecule_e": 0.0, "binding_energy_eV": {"r²SCAN+rVV10": -0.76, "rev-vdW-DF2": -0.64, "optB88-vdW": -0.95, "HSE06-D3(BJ)": -0.89, "ωB97M-V": -0.78, "spread": "0.31 eV (41%)"}, "vibrations": "calculated", "desorption": {"log10_prefactor_per_second_at_250_C": 17.6, "log10_rate_constant_per_second": {"r²SCAN+rVV10": [9.9, 11.4, 12.3], "rev-vdW-DF2": [11.3, 12.5, "at once"], "optB88-vdW": [7.5, 9.5, 10.8], "HSE06-D3(BJ)": [8.3, 10.1, 11.3], "ωB97M-V": [9.6, 11.1, 12.2], "spread": [3.8, 3.0, null]}}}, "fastest_reaction_by_r²SCAN+rVV10_at_250_C": {"equation": "Mo(CO)₆ → Mo(CO)₅* + CO", "sort": "loss of its CO to the gas", "lengths_at_its_top_Å": {"Mo–C, parting": 3.02, "Mo–O, forming": 2.88}, "reaction_energy_with_the_by_product_in_the_gas_eV": {"r²SCAN+rVV10": 0.25, "rev-vdW-DF2": 0.41, "optB88-vdW": 0.06, "HSE06-D3(BJ)": 0.16, "ωB97M-V": 0.05, "spread": "0.36 eV (144%)"}, "desorption_barrier_of_the_by_product_eV": {"r²SCAN+rVV10": 0.11, "rev-vdW-DF2": 0.09, "optB88-vdW": 0.14, "HSE06-D3(BJ)": 0.12, "ωB97M-V": 0.11, "spread": "0.05 eV (45%)"}, "vibrations": "calculated", "log10_prefactor_per_second_at_250_C": 13.3}}}, "co_reactant_on_the_clean_surface": {"TaN(100)": {"cell": "1.54 nm², 96 atoms before the gas, 3×3 k-points and 510 eV", "doubts": ["Some of these results are doubtful; see the notes after them."], "whole_molecule": {"held_by": "no bond or hydrogen bond, going by distances", "shortest_distances_Å": {"its H to the face's Ta": 2.24}, "bader_charge_of_the_bound_molecule_e": 0.0, "binding_energy_eV": {"r²SCAN+rVV10": -0.19, "rev-vdW-DF2": -0.08, "optB88-vdW": -0.08, "spread": "0.11 eV (58%)"}, "vibrations": "calculated", "desorption": {"log10_rate_constant_per_second": {"r²SCAN+rVV10": ["at once", "at once", "at once"], "rev-vdW-DF2": ["at once", "at once", "at once"], "optB88-vdW": ["at once", "at once", "at once"]}}}, "fastest_reaction_by_r²SCAN+rVV10_at_250_C": {"equation": "H₂ → H* + H*, on the face's metal atoms", "doubts": ["Some of these results are doubtful; see the notes after them."], "sort": "scission of its H–H bond on the face's metal atoms", "lengths_at_its_top_Å": {"H–H, parting": 1.07}, "bader_charge_of_the_gas's_atoms_at_its_end_e": -0.92, "barrier_eV": {"r²SCAN+rVV10": 0.33, "rev-vdW-DF2": 0.38, "optB88-vdW": 0.4, "spread": "0.07 eV (21%)"}, "top_eV": {"r²SCAN+rVV10": 0.13, "rev-vdW-DF2": 0.3, "optB88-vdW": 0.32, "spread": "0.19 eV (146%)"}, "reaction_energy_eV": {"r²SCAN+rVV10": -1.17, "rev-vdW-DF2": -0.83, "optB88-vdW": -0.94, "spread": "0.34 eV (29%)"}, "vibrations": "calculated", "log10_prefactor_per_second_at_250_C": 12.2, "notes_on_the_results": {"doubts": ["By r²SCAN+rVV10 at 250 °C its H could return within a second, so its rate holds only if that H is carried off."]}}, "log10_rate_of_the_fastest_reaction_per_site_per_second": {"r²SCAN+rVV10": [2.4, 2.7, 2.9], "rev-vdW-DF2": [0.4, 1.1, 1.5], "optB88-vdW": [0.2, 0.9, 1.4], "spread": [2.2, 1.8, 1.5]}, "other_reactions": [{"equation": "H₂ → H* + H*, with one H going to the face's N", "r²SCAN+rVV10": {"top_eV": 0.4, "reaction_energy_eV": -0.54}, "notes_on_the_results": {"doubts": ["At 250 °C its product mostly falls back."]}}], "notes_on_the_results": {"doubts": ["The single point of the bound molecule has a force of 0.13 eV/Å, where the run that made its structure had 0.02. That run had no spin, and the single point has moments."]}}}, "co_reactant_on_what_the_precursor_leaves_at_250_C": {"SiO₂": {"the_fragment": "It's the product of Mo(CO)₆ → Mo(CO)₅* + CO. The fragment is taken as given. By r²SCAN+rVV10 at 250 °C and 10 Pa it forms at 10^-4.7 s⁻¹ for each site. An atom that is called the face's may be the fragment's.", "cell": "1.45 nm², 112 atoms before the gas, 1×1 k-points and 540 eV", "doubts": ["Some of these results are doubtful; see the notes after them."], "whole_molecule": {"held_by": "no bond or hydrogen bond, going by distances", "shortest_distances_Å": {"its H to the face's Si": 3.43}, "bader_charge_of_the_bound_molecule_e": 0.0, "binding_energy_eV": {"r²SCAN+rVV10": -0.07, "rev-vdW-DF2": -0.12, "optB88-vdW": -0.1, "HSE06-D3(BJ)": -0.1, "ωB97M-V": -0.05, "spread": "0.07 eV"}, "vibrations": "calculated", "desorption": {"log10_prefactor_per_second_at_250_C": 11.3, "log10_rate_constant_per_second": {"r²SCAN+rVV10": [11.5, 11.5, 11.5], "rev-vdW-DF2": [10.9, 11.0, 11.0], "optB88-vdW": [11.2, 11.2, 11.2], "HSE06-D3(BJ)": [11.1, 11.2, 11.2], "ωB97M-V": [11.7, 11.7, 11.6], "spread": [0.8, 0.7, 0.6]}}}, "fastest_reaction_by_r²SCAN+rVV10_at_250_C": {"equation": "Mo(CO)₅* + H₂ → Mo(CO)₅(H₂), which leaves the face", "sort": "displacement of the whole fragment from the face", "lengths_at_its_top_Å": {"Mo–O, parting": 3.05, "Mo–H, forming": 2.65}, "barrier_eV": {"r²SCAN+rVV10": 0.42, "rev-vdW-DF2": 0.44, "optB88-vdW": 0.45, "HSE06-D3(BJ)": 0.39, "ωB97M-V": 0.41, "spread": "0.06 eV (14%)"}, "top_eV": {"r²SCAN+rVV10": 0.35, "rev-vdW-DF2": 0.31, "optB88-vdW": 0.36, "HSE06-D3(BJ)": 0.29, "ωB97M-V": 0.36, "spread": "0.07 eV (20%)"}, "reaction_energy_with_the_by_product_in_the_gas_eV": {"r²SCAN+rVV10": 0.83, "rev-vdW-DF2": 0.69, "optB88-vdW": 1.06, "HSE06-D3(BJ)": 0.88, "ωB97M-V": 0.79, "spread": "0.37 eV (45%)"}, "desorption_barrier_of_the_by_product_eV": {"r²SCAN+rVV10": 0.82, "rev-vdW-DF2": 0.72, "optB88-vdW": 0.97, "HSE06-D3(BJ)": 0.97, "ωB97M-V": 0.81, "spread": "0.25 eV (30%)"}, "vibrations": "calculated", "log10_prefactor_per_second_at_250_C": 10.7}, "log10_rate_of_the_fastest_reaction_per_site_per_second": {"r²SCAN+rVV10": [0.0, 1.2, 1.9], "rev-vdW-DF2": [0.7, 1.6, 2.2], "optB88-vdW": [-2.5, -0.1, 1.4], "HSE06-D3(BJ)": [-0.3, 1.5, 2.3], "ωB97M-V": [0.1, 1.2, 1.9], "spread": [3.2, 1.7, 0.9]}, "other_reactions": [{"equation": "Mo(CO)₅* + H₂ → Mo(CO)₄(H₂)* + CO", "doubts": ["Some of these results are doubtful; see the notes after them."], "r²SCAN+rVV10": {"top_eV": 1.08, "reaction_energy_with_the_by_product_in_the_gas_eV": 0.98}, "notes_on_the_results": {"doubts": ["Its saddle is DFT's version of a proposed path's top, and wasn't joined to the reactants and the product, so a higher one may lie on the way."]}}], "notes_on_the_results": {"doubts": ["D3's coefficients for Mo switch near these structures, by a step of about 0.08 eV for each such atom, so HSE06-D3(BJ)'s values are less sure."]}}}, "comparison": {"about": "These are calculated steps on ideal slabs, and no forecast of whether or where a film grows, even where the methods agree. A rule that we built on such steps called 22 of 50 published cases of selective deposition rightly (44%), where always saying “no selectivity” gets 25. What follows comes from the same states as the rates above. The precursor's uptake is how often an empty site gains it for at least a second. Where the bound molecule stays that long, every collision is assumed to count, less any that a calculated saddle before that state turns back. Otherwise it's the collisions times the chance of its likeliest reaction that leaves its central atom there. It has a range where a product can fall back or carry that atom off, or where the whole molecule, if it ignored its neighbours, would fill most sites but leaves within a second, as the further step that uses that state up takes a second or no time. Where r²SCAN+rVV10 has a by-product leave within that second, its calculated exit is the further step, and gives no range.", "log10_of_the_precursor's_uptake_on_TaN(100)_over_that_on_SiO₂": {"r²SCAN+rVV10": [9.9, 8.8, 8.1], "rev-vdW-DF2": [11.6, 10.3, 9.3], "optB88-vdW": [7.1, 6.6, 6.2], "spread": [4.5, 3.7, 3.1]}, "at_250_C": "By r²SCAN+rVV10, on TaN(100) the precursor binds by 3.6 eV and stays, and is assumed to be taken up at every collision, which is an upper limit, as any barrier on its way in is left out. On SiO₂ the precursor is taken up by reacting (Mo(CO)₆ → Mo(CO)₅* + CO), at about 10^-5 s⁻¹. Its calculated uptake is at least tenfold faster on TaN(100) by all 3 methods."}, "run_times": {"about": "Measured hours of all the calculations that this pair draws on, most of which other records share. A card is a GPU.", "programs": ["dft", "dft", "PET-MAD-S 1.6.0", "simple-dftd3 1.7"], "r²SCAN+rVV10": {"core_hours": 1544.16}, "rev-vdW-DF2": {"core_hours": 81.89}, "optB88-vdW": {"core_hours": 98.85}, "HSE06-D3(BJ)": {"core_hours": 7.72, "card_hours": 0.04}, "ωB97M-V": {"core_hours": 40.62, "card_hours": 0.08}, "searches, and other runs": {"core_hours": 262.17, "card_hours": 0.1}}}